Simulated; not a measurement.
{"formula": "SmAg2Ge2", "space_group": "I4/mmm", "property": "optical response and colour of a metal", "method": {"name": "r²SCAN", "program": "our DFT code", "known_error": "In our tests on 21 metals, its reflectance near 633 nm missed the measured one by 4 percentage points in the median, but by 19 to 28 in copper, TiN and AuAl₂, and in an earlier test by 38 in VN."}, "notes": ["The spectrum is that of independent particles, without local fields or spin–orbit coupling. The free electrons' damping isn't calculated, but taken as 0.1 eV. The transitions between bands are smeared by 0.1 eV, and their lifetimes, which would smooth peaks and dips, are left out.", "A reflectance is a flat surface's at normal incidence, and the colour is that of its mirror reflection in daylight. They and ε are means over polarisations. The film is free-standing and has that mean ε, and the sunlight is AM1.5G. The sphere is far smaller than the wavelength, and a value for a range is a mean over photon energy.", "r²SCAN puts the filled d bands of Ag too high, so any transitions from them begin too low, in a true metal by some tenths of an eV. The 4f electrons of Sm are held in the core, so every transition from or to them is missing.", "The lowest plasmon is taken as the first energy at which ε₁ rises through zero with an ε₂ under 2, or under 5 if that zero is sharp. The strongest peak of energy loss can lie far higher. Over 8 eV ε₁ often grazes zero, so the plasmon can be many eV wide, and another zero could have counted. Its energy hasn't been tested against measurement.", "The remaining notes are on the crystal's structure and ground state.", "Sm is calculated as trivalent, with its 4f electrons held in the core, so their moment and levels are left out. Its PAW file is pslibrary's, regenerated with an added f projector that was set by agreement with VASP."], "values": {"unscreened_plasma_energy_of_free_electrons_eV": 4.32, "least_unscreened_plasma_energy_over_polarisations_eV": 3.89, "polarisation_of_plasmon_and_onset": "across c", "lowest_plasmon_eV": 14.45, "interband_onset_eV": null, "reflectance_percent": {"450 nm": 46, "550 nm": 46, "633 nm": 48, "650 nm": 49}, "permittivity_at_633_nm": {"ε1": -0.96, "ε2": 14}, "interband_ε2": {"0.5 eV": 28, "0.75 eV": 34, "1 eV": 42, "1.25 eV": 28, "1.5 eV": 20, "2 eV": 13, "3 eV": 12, "5 eV": 9.1}, "plasmonic_quality_−ε1/ε2_at_633_nm": 0.07, "colour_CIELAB": {"L*": 74, "a*": 1, "b*": 0, "C*": 1}, "sunlight_absorbed_by_an_opaque_piece_percent": 45, "daylight_through_a_10_nm_film_percent": 32, "width_of_hyperbolic_range_eV": 0.0, "absorption_of_a_small_sphere_in_water_um2_per_um3": {"400 to 700 nm": 17, "700 to 1350 nm": 6.4}, "mean_interband_ε2_from_800_to_2500_nm": 32}, "structure": {"cell": {"a": 4.243, "c": 11.085}, "sites": [["Sm", "2a", 0, 0, 0], ["Ag", "4d", 0, 0.5, 0.25], ["Ge", "4e", 0, 0, 0.3911]], "relaxed_in": "r²SCAN", "starting_structure": "a calculated one from the Materials Project"}, "ground_state": {"method": "r²SCAN", "program": "our DFT code", "energy_above_hull_meV_per_atom": 0, "magnetic_order_without_4f_moments": "none"}, "notes_on_the_results": {"notes": ["The free electrons' plasma energy is 4.32 eV (4.5 across c and 3.9 along c). The plasmon is given for light polarised across c, where the crystal conducts best. That polarisation's ε₁ first rises through zero at 0.74 eV, but with an ε₂ of 26 that is too damped to count as a plasmon. The lowest zero that is sharp, or has little loss, is the plasmon at 14.45 eV.", "Up to 8 eV, the mean ε₂ of the transitions between bands has a local peak of 43 at 1.0 eV. For light polarised across c, the ε₂ of the transitions between bands is already over 1 at 0.3 eV, the lowest energy that is looked at, so no onset is given. A clear window, in which it stays under 1 just above the plasmon, is looked for only where the plasmon lies under 5 eV.", "At 633 nm, by axis, ε is 2.1 + 12i across c and −7.1 + 18i along c. Depending on the polarisation, it reflects 42% across c and 61% along c, a contrast of 19 points.", "The absorption of a small sphere of it in water has no strong, clear peak between 0.5 and 5 eV, but rises to 55 μm² per μm³ by 5 eV. The sphere's plasmon needs ε₁ near −3.5 and a small ε₂.", "From 1.79 eV to 3.68 eV, ε₁ is negative for one polarisation and positive for another, and that is the widest of several such stretches. But to count as hyperbolic it has to be larger in size than ε₂ in both, and no such range is 0.05 eV wide. Within that stretch it comes nearest at 2.11 eV, where ε is 4.1 + 12i across c and −5.7 + 16i along c."]}, "run_times": {"this_property": ["Our DFT code, r²SCAN single point with independent-particle optics (5 atoms, 576 k-points, 35 empty bands): 2.2 min on 4 vCPUs (AMD EPYC)."]}}